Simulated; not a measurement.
{"formula": "PtAs2", "space_group": "Pa-3", "property": "Seebeck coefficient against doping and temperature", "of": {"carriers": "holes"}, "method": {"name": "Boltzmann equation at a constant relaxation time, on r²SCAN's bands with spin–orbit coupling", "program": "The DFT code and BoltzTraP2 26.3.1", "known_error": "In our tests on 18 doped crystals with gaps under 1 eV in r²SCAN, it missed 76 measured coefficients by 24 μV/K in the median, and nine in ten by under 100."}, "notes": ["BoltzTraP2 interpolated the bands from 282 k-points that symmetry leaves distinct, and misses further points near the edges by about 1 meV.", "Each mass is that of one parabolic band with as many holes and the same conductivity or Seebeck coefficient. Those are of the holes alone, and count the undoped crystal's own among them.", "While one sign of carrier conducts, the coefficient depends on how the relaxation time changes with energy, and not on its length. The second set of values has scattering in proportion to the density of states, which in doped crystals missed measurements by more, nearly always falling short, and sometimes had the wrong sign.", "The highest power factor is sought among the dopings of 10¹⁷ to 10²¹ per cm³ that give the coefficient the carriers' own sign, and leave the Fermi level within 0.5 eV of the gap.", "Doping only moves the Fermi level in the static crystal's bands, which is crude at 10²¹ per cm³. Phonon drag and polarons are left out, and whether the crystal can be so doped or so heated isn't calculated."], "caution": "Some of these results are doubtful; see the notes after them.", "structure": {"cell": {"a": 6.009}, "sites": [["Pt", "4a", 0, 0, 0], ["As", "8c", 0.384, 0.384, 0.384]], "relaxed_in": "r²SCAN", "starting_structure": "a measured one from the Crystallography Open Database"}, "values": {"net_doping_per_cm3": [1e+18, 1e+19, 1e+20, 1e+21], "seebeck_coefficient_microvolt_per_K": {"300 K": [525, 329, 149, 47], "600 K": [176, 406, 234, 89], "900 K": [22, 190, 282, 122]}, "seebeck_coefficient_with_scattering_by_density_of_states_microvolt_per_K": {"300 K": [468, 275, 103, 3], "600 K": [-234, 261, 172, 23], "900 K": [-193, -130, 179, 51]}, "conductivity_over_relaxation_time_1e18_per_ohm_m_s": {"300 K": [0.13, 1.2, 12, 94], "600 K": [0.3, 1.1, 11, 85], "900 K": [1.8, 2.0, 9.5, 76]}, "undoped_seebeck_coefficient_microvolt_per_K": {"300 K": -71, "600 K": -16, "900 K": 1}, "undoped_seebeck_coefficient_with_scattering_by_density_of_states_microvolt_per_K": {"300 K": -560, "600 K": -293, "900 K": -197}, "undoped_conductivity_over_relaxation_time_1e18_per_ohm_m_s": {"300 K": 0.0027, "600 K": 0.3, "900 K": 1.8}, "undoped_carriers_of_each_sign_per_cm3": {"300 K": 8700000000000000.0, "600 K": 1.1e+18, "900 K": 8.2e+18}, "fermi_level_below_the_valence_band_top_eV": {"300 K": [-0.09, -0.03, 0.05, 0.23], "600 K": [-0.22, -0.13, 0.01, 0.21], "900 K": [-0.26, -0.22, -0.06, 0.18]}, "conductivity_mass_in_electron_masses": {"300 K": [0.23, 0.23, 0.24, 0.3], "600 K": [0.25, 0.25, 0.26, 0.33], "900 K": [0.29, 0.29, 0.3, 0.37]}, "seebeck_mass_in_electron_masses": {"300 K": [1.3, 1.3, 1.3, 1.6], "600 K": [1.4, 1.4, 1.4, 1.6], "900 K": [1.4, 1.4, 1.5, 1.5]}, "highest_power_factor_over_relaxation_time_1e10_W_per_m_K2_s": {"300 K": 27, "600 K": 74, "900 K": 120}, "doping_at_that_power_factor_per_cm3": {"300 K": 1e+20, "600 K": 4e+20, "900 K": 6e+20}, "seebeck_coefficient_at_that_power_factor_microvolt_per_K": {"300 K": 136, "600 K": 135, "900 K": 154}, "gap_of_these_bands_eV": 0.38}, "ground_state": {"method": "r²SCAN", "program": "dft", "energy_above_hull_meV_per_atom": 0, "magnetic_order": "none"}, "notes_on_the_results": {"notes": ["The undoped crystal's own electrons and holes change the coefficient by 10 μV/K or more up to 10¹⁹ per cm³ at 600 K and up to 10¹⁹ at 900 K, and the second set's often at heavier doping and lower temperature too. Those values hang on the gap, and on giving electrons and holes the same relaxation time. r²SCAN usually makes a gap too narrow. HSE06 gives these bands a gap of 0.64 eV.", "The bands have a gap of 0.38 eV, against a gap of 0.36 eV without spin–orbit coupling.", "Within 0.3 eV of their top, the valence bands have maxima at a point near k = (0.38, 0, 0.37) (12 valleys) and at a point near k = (0.27, 0, 0) (6 valleys, 0.25 eV lower). Here k is in the reciprocal axes of the conventional cell. Valleys with a barrier of under 15 meV between them count as one.", "The undoped values hang on the gap, and the coefficient above all on the assumption that electrons and holes have the same relaxation time. At 900 K the two sets disagree even in its sign, so the bands alone don't settle it. At 300 K they hold only for a perfect crystal, since a real one's defects can outnumber so few carriers.", "The remaining notes are on the crystal's structure and ground state.", "In r²SCAN, a gap as narrow as this crystal's is often half the real one, or less."]}, "run_times": {"this_property": ["r²SCAN+SOC single point with band energies, 4 runs (12 atoms, 5×5×5 k-mesh): from 13 s (bands at 21 k-points) to 51 s (bands at 163 k-points) on 16 vCPUs (AMD EPYC), summing to 2.0 min.", "BoltzTraP2, band interpolation and Boltzmann transport (12 atoms, 9 bands, 282 irreducible k-points): 11 s on 4 vCPUs (AMD EPYC).", "BoltzTraP2, band interpolation and search for valleys (12 atoms, 9 bands, 282 irreducible k-points): 10 s on 4 vCPUs (AMD EPYC).", "Together these used 34 vCPU-minutes."]}}